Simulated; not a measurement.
{"property": "hyperfine couplings of a paramagnetic defect, as ESR and ENDOR would see them", "host": "zinc-blende GaAs", "formula": "GaAs", "defect": "C on a site of As next to Ga on a site of As", "symbol": "C_As–Ga_As", "charge": 0, "spin_S": "1/2", "method": "Every coupling is calculated by DFT, and not measured, in the plane-wave PAW program VASP 6.6.1 (a patched build), with the tensors as in Szász, Hornos, Marsman and Gali (Phys. Rev. B 88, 075202). Each is under its method's name: the screened hybrid HSE06; DD-PBE0, an unscreened hybrid with a share of 1/ε∞ = 0.086 of exact exchange (with ε∞ from r²SCAN in our DFT code); the meta-GGA r²SCAN; or the GGA PBEsol. With less exact exchange a trapped carrier tends to spread further. The cell has 216 sites, on r²SCAN's lattice from our DFT code, with one mean-value k-point, a cutoff of 400 eV and the PAW files As_GW, C and Ga_GW. The starting structure and the spin came from an earlier search over sites, shapes and spins, in r²SCAN and HSE06 in our DFT code. HSE06 relaxed it at that spin, aiming at forces under 0.05 eV/Å. Each method was then made self-consistent at that one structure and spin, from HSE06's orbitals. To show the one k-point's error, which is probably smaller in the hybrids, PBEsol was also run on a 2×2×2 Monkhorst–Pack mesh. The contact term includes VASP's perturbative term for the core's polarisation at C, which VASP finds with a GGA's potential in every method. It leaves out the frozen core's polarisation at As and Ga. No quadrupole coupling is given for Ga, as the field gradient there depends too much on the PAW file or on spin–orbit coupling. The calculation is scalar-relativistic, with no spin–orbit coupling, and so has no g shift and no orbital term. It has no vibrations either. Nuclear spins, moments and abundances are from EasySpin's table, after Stone (IAEA INDC(NDS)-0658 and 0650).", "lab_check": "For nuclei other than transition-metal guests' own, the method passed its check against 73 measured couplings of 45 centres: HSE06's median error in a coupling's size was 7%, with 65 within 30%. DD-PBE0's was 7%, r²SCAN's 10% and PBEsol's 19%. HSE06's median error in 16 measured quadrupole couplings' sizes was 8%, and 58 of 71 centres had the point group of their source's model. Signs weren't checked, and many of the measured values were read from abstracts or from others' tables. Another 8 measured centres have no finished calculation.", "known_error": "In tests in HSE06 on a few centres, the largest coupling of the atom with the most spin changed by up to 7% in a cell twice as large (5 centres, in SiC, AlN, Si₃N₄ and HfO₂), by up to 3% with a higher cutoff and finer grids (9 centres), and by under 1% when relaxed further (10). In the first two of those tests, weaker couplings changed by up to 11% and 6%. All of those were at the Γ point. For five more centres in smaller cells of InGaZnO₄, In₂O₃ and ZnO, three of them at a mean-value point, the higher cutoff and finer grids changed none by over 4%. In narrower gaps the spin reaches further, and the errors are larger: for Se⁺ in Si, in PBEsol, 512 sites on a mesh changed the nearest Si's coupling by about 20%, and a weaker one by over a factor of two. Each PAW file was tested on a few small radicals or free ions, against all-electron X2C in PySCF in the same functional, with the coupling's operator by our own code. Each isotope below has VASP's error in a for the worst test with s-like spin, and for the worst with pure p or d spin, whose a comes from polarisation alone, where there was such a test. Those errors are percentages of the all-electron HSE06 value, and a positive one lies on the side away from zero. With p or d spin, much of r²SCAN's and PBEsol's difference from HSE06 in a is this error in the core's treatment, so b and the atoms' spins compare the functionals more fairly. The field gradients weren't tested in that way. Quadrupole couplings of B, Zn, Ga, Ge and In may be somewhat off. Searching 61 defects again, with three times the random moves, found a lower state at 7 of their 183 stable charges (4%).", "definitions": "Couplings are for H = S·A·I, with the state's whole spin S, and include the sign of the isotope's magnetic moment. The isotropic part a is the contact term. The axial part b is half of the dipolar principal value of largest size, so an axial tensor has a + 2b along its axis and a − b across it. At g = 2, 28.0 MHz splits a line by 1 mT. Vzz is the electric field gradient's principal value of largest size, and η is |Vxx − Vyy|/|Vzz|. In the methods other than HSE06, b and Vzz are from the principal values whose axes lie nearest to HSE06's. An atom's spin is the net spin, in electrons, of all the space that is nearer to it than to any other atom, so a vacancy's is shared among its neighbours. The parts by angular momentum are those within its PAW sphere, which misses much of a diffuse orbital and can take in some of a neighbour's. Places are in Å from the defect's middle. They and the axes are in the Cartesian frame of the primitive cell below. A small v is a vacancy.", "notes": ["Another state, with S = 3/2, was relaxed too, and in HSE06 lies 0.24 eV above this one.", "In HSE06 13% of the net spin lies on the half of the cell's atoms that are furthest from the defect and from its main spins, so its couplings probably depend on the cell's size."], "structure_in_HSE06": {"in_words": "One C lies on a 4-fold site of As, with 4 Ga at 1.98 to 2.07 Å. One Ga lies on a 4-fold site of As, with 3 Ga at 2.38 to 2.52 Å. Those two atoms are 4.34 Å apart.", "atoms_as_element_x_y_z_spin": ["C -1.53 -0.02 -1.53 0.00", "Ga 1.53 0.02 1.53 0.24", "Ga -0.51 -1.37 -0.51 0.00", "Ga -0.31 1.15 -2.71 0.00", "Ga -2.71 1.15 -0.31 0.00", "Ga -2.73 -1.22 -2.73 0.00", "Ga 2.81 -1.54 2.81 0.00", "Ga -0.18 1.42 2.72 0.13", "Ga 2.72 1.42 -0.18 0.13"]}, "spin_on_all_atoms_by_element": {"HSE06": {"As": 0.4, "C": 0.0, "Ga": 0.6}, "DD-PBE0": {"As": 0.44, "C": 0.0, "Ga": 0.56}, "r²SCAN": {"As": 0.44, "C": 0.0, "Ga": 0.56}, "PBEsol": {"As": 0.48, "C": 0.0, "Ga": 0.52}, "PBEsol on the mesh": {"As": 0.48, "C": 0.0, "Ga": 0.52}}, "isotopes": {"⁶⁹Ga": {"I": "3/2", "γ/2π_MHz/T": 10.248, "Q_barn": 0.171, "natural_abundance_percent": 60.108, "tests_on_radicals": {"with s-like spin": {"all_electron_a_in_HSE06_MHz": 1783, "VASP's_error_percent": {"HSE06": 1, "r²SCAN": -4, "PBEsol": 1}}, "with pure p spin": {"all_electron_a_in_HSE06_MHz": -310, "VASP's_error_percent": {"HSE06": 6, "r²SCAN": 39, "PBEsol": 2}}, "VASP's_error_in_b_in_HSE06_percent": 3}}, "¹³C": {"I": "1/2", "γ/2π_MHz/T": 10.708, "natural_abundance_percent": 1.07, "tests_on_radicals": {"with s-like spin": {"all_electron_a_in_HSE06_MHz": 288, "VASP's_error_percent": {"HSE06": 1, "r²SCAN": 9, "PBEsol": 5}}, "with pure p spin": {"all_electron_a_in_HSE06_MHz": 83.2, "VASP's_error_percent": {"HSE06": 5, "r²SCAN": 40, "PBEsol": 19}}, "VASP's_error_in_b_in_HSE06_percent": 3}}, "⁷⁵As": {"I": "3/2", "γ/2π_MHz/T": 7.315, "Q_barn": 0.314, "natural_abundance_percent": 100.0, "tests_on_radicals": {"with s-like spin": {"all_electron_a_in_HSE06_MHz": 1127, "VASP's_error_percent": {"HSE06": 2, "r²SCAN": -3, "PBEsol": 3}}, "with pure p spin": {"all_electron_a_in_HSE06_MHz": -25.0, "VASP's_error_percent": {"HSE06": 43, "r²SCAN": 218, "PBEsol": -30}}, "VASP's_error_in_b_in_HSE06_percent": 1}}}, "about_the_shells": "No symmetry was imposed on the runs. The approximate point group has those of the crystal's operations that keep the nearby atoms within 0.07 Å (0.2 Å in a flexible network, if its bonds match), and the main spins and their couplings within 15%, in HSE06 or on a mesh if one was run. Spins and tensors are averaged over it, since the supercell and its k-point often have less symmetry than the defect. Where they split like nuclei by more than that, the group found is too low. A shell is the nuclei of one element that lie about as far from the defect's middle and whose principal values match within about 5% of the largest, by symmetry or by chance. Its values are their mean, and its place, neighbours and axis are those of one of them. Only the defect's own atoms, those with the most spin and the most strongly coupled are given, and none that lies nearly as close to the defect's image in the next cell. The values are for one frozen structure, whose spin can be gathered on fewer atoms than ESR finds. A real centre that hops or tunnels between like distortions shows their average, and one on another of the host's sites may differ.", "approximate_point_group": "Cs", "shells": [{"nucleus": "⁶⁹Ga", "count": 1, "role": "the defect's own and the one with the most spin in HSE06", "place_Å": "1.53 0.02 1.53", "neighbours": "3 Ga at 2.38 to 2.52 Å", "spin_on_each_atom": {"HSE06": 0.243, "DD-PBE0": 0.213, "r²SCAN": 0.22, "PBEsol": 0.185, "PBEsol on the mesh": 0.182}, "spin_in_its_sphere_in_HSE06": {"s": -0.003, "p": 0.209, "d": 0.01}, "isotropic_a_MHz": {"HSE06": -120, "DD-PBE0": -77.0, "r²SCAN": -151, "PBEsol": -30.1, "PBEsol on the mesh": -29.5}, "axial_b_MHz": {"HSE06": 84.6, "DD-PBE0": 72.7, "r²SCAN": 80.1, "PBEsol": 60.9, "PBEsol on the mesh": 52.0}, "principal_values_in_HSE06_MHz": [-219, -191, 48.9], "axis_of_b_in_HSE06": "-0.71 0.00 0.71"}, {"nucleus": "¹³C", "count": 1, "role": "the defect's own", "place_Å": "-1.53 -0.02 -1.53", "from_the_nearest_atom_with_the_most_spin_Å": 4.34, "neighbours": "4 Ga at 1.98 to 2.07 Å", "spin_on_each_atom": {"HSE06": -0.002, "DD-PBE0": 0.0, "r²SCAN": -0.002, "PBEsol": 0.001, "PBEsol on the mesh": 0.003}, "spin_in_its_sphere_in_HSE06": {"p": -0.001}, "isotropic_a_MHz": {"HSE06": -0.98, "DD-PBE0": -0.62, "r²SCAN": -1.02, "PBEsol": -0.32, "PBEsol on the mesh": 0.08}, "core's_part_of_a_in_HSE06_MHz": 0.15, "axial_b_MHz": {"HSE06": 0.17, "DD-PBE0": 0.19, "r²SCAN": 0.23, "PBEsol": 0.21, "PBEsol on the mesh": 0.05}, "principal_values_in_HSE06_MHz": [-1.29, -1.01, -0.65]}, {"nucleus": "⁶⁹Ga", "count": 2, "place_Å": "2.72 1.42 -0.18", "from_the_nearest_atom_with_the_most_spin_Å": 2.52, "neighbours": "3 As at 2.41 to 2.48 Å and 1 Ga at 2.52 Å", "spin_on_each_atom": {"HSE06": 0.135, "DD-PBE0": 0.116, "r²SCAN": 0.122, "PBEsol": 0.1, "PBEsol on the mesh": 0.092}, "spin_in_its_sphere_in_HSE06": {"s": 0.013, "p": 0.104, "d": 0.011}, "isotropic_a_MHz": {"HSE06": 163, "DD-PBE0": 150, "r²SCAN": 139, "PBEsol": 150, "PBEsol on the mesh": 133}, "axial_b_MHz": {"HSE06": 44.6, "DD-PBE0": 37.6, "r²SCAN": 41.9, "PBEsol": 31.1, "PBEsol on the mesh": 28.5}, "principal_values_in_HSE06_MHz": [252, 120, 117], "axis_of_b_in_HSE06": "-0.55 -0.57 0.61"}, {"nucleus": "⁷⁵As", "count": 2, "place_Å": "4.19 -0.06 -1.48", "from_the_nearest_atom_with_the_most_spin_Å": 4.02, "neighbours": "4 Ga at 2.45 to 2.47 Å", "spin_on_each_atom": {"HSE06": 0.062, "DD-PBE0": 0.06, "r²SCAN": 0.061, "PBEsol": 0.057, "PBEsol on the mesh": 0.048}, "spin_in_its_sphere_in_HSE06": {"s": 0.002, "p": 0.034, "d": 0.001}, "isotropic_a_MHz": {"HSE06": 32.1, "DD-PBE0": 26.0, "r²SCAN": 39.3, "PBEsol": 26.8, "PBEsol on the mesh": 26.7}, "axial_b_MHz": {"HSE06": 24.0, "DD-PBE0": 23.2, "r²SCAN": 24.0, "PBEsol": 21.7, "PBEsol on the mesh": 17.4}, "principal_values_in_HSE06_MHz": [80.1, 9.34, 6.99], "axis_of_b_in_HSE06": "-0.69 0.20 0.70", "quadrupole_coupling_eQVzz/h_MHz": {"HSE06": 18.9, "DD-PBE0": 16.6, "r²SCAN": 16.6, "PBEsol": 14.2, "PBEsol on the mesh": 13.2}, "η_in_HSE06": 0.92}, {"nucleus": "⁶⁹Ga", "count": 1, "caution": "Some of these results are doubtful; see the notes after them.", "place_Å": "2.81 -1.54 2.81", "from_the_nearest_atom_with_the_most_spin_Å": 2.38, "neighbours": "1 Ga at 2.38 Å and 3 As at 2.45 to 2.47 Å", "spin_on_each_atom": {"HSE06": -0.002, "DD-PBE0": 0.001, "r²SCAN": -0.002, "PBEsol": 0.003, "PBEsol on the mesh": 0.013}, "spin_in_its_sphere_in_HSE06": {"s": -0.005, "p": -0.007, "d": 0.006}, "isotropic_a_MHz": {"HSE06": -73.1, "DD-PBE0": -55.2, "r²SCAN": -50.6, "PBEsol": -41.9, "PBEsol on the mesh": -22.8}, "axial_b_MHz": {"HSE06": -1.47, "DD-PBE0": -0.91, "r²SCAN": -1.45, "PBEsol": -0.68, "PBEsol on the mesh": 3.12}, "principal_values_in_HSE06_MHz": [-76.0, -71.9, -71.3], "axis_of_b_in_HSE06": "0.58 -0.57 0.58", "notes_on_the_results": {"caution": ["Between the one k-point and the mesh, PBEsol differs by over a third in this shell's largest hyperfine coupling, so every method is rough there."]}}, {"nucleus": "⁷⁵As", "count": 2, "place_Å": "1.35 2.75 4.16", "from_the_nearest_atom_with_the_most_spin_Å": 3.79, "neighbours": "4 Ga at 2.46 to 2.48 Å", "spin_on_each_atom": {"HSE06": 0.028, "DD-PBE0": 0.027, "r²SCAN": 0.027, "PBEsol": 0.025, "PBEsol on the mesh": 0.021}, "spin_in_its_sphere_in_HSE06": {"s": 0.001, "p": 0.015, "d": 0.001}, "isotropic_a_MHz": {"HSE06": 20.8, "DD-PBE0": 18.3, "r²SCAN": 26.0, "PBEsol": 18.7, "PBEsol on the mesh": 17.2}, "axial_b_MHz": {"HSE06": 11.0, "DD-PBE0": 10.4, "r²SCAN": 10.8, "PBEsol": 9.6, "PBEsol on the mesh": 7.66}, "principal_values_in_HSE06_MHz": [42.8, 10.9, 8.57], "axis_of_b_in_HSE06": "-0.03 0.60 0.80", "quadrupole_coupling_eQVzz/h_MHz": {"HSE06": 29.7, "DD-PBE0": 28.1, "r²SCAN": 28.2, "PBEsol": 26.5, "PBEsol on the mesh": 24.6}, "η_in_HSE06": 0.4}, {"nucleus": "⁶⁹Ga", "count": 2, "place_Å": "-2.90 1.37 5.61", "from_the_nearest_atom_with_the_most_spin_Å": 6.17, "neighbours": "4 As at 2.45 to 2.46 Å", "spin_on_each_atom": {"HSE06": 0.017, "DD-PBE0": 0.017, "r²SCAN": 0.017, "PBEsol": 0.017, "PBEsol on the mesh": 0.015}, "spin_in_its_sphere_in_HSE06": {"s": 0.001, "p": 0.013, "d": 0.003}, "isotropic_a_MHz": {"PBEsol": 17.0, "PBEsol on the mesh": 22.8}, "axial_b_MHz": {"HSE06": 6.17, "DD-PBE0": 5.9, "r²SCAN": 6.28, "PBEsol": 5.46, "PBEsol on the mesh": 4.65}, "principal_values_in_HSE06_MHz": [26.5, 8.36, 7.61], "axis_of_b_in_HSE06": "-0.58 0.55 0.60"}, {"nucleus": "⁶⁹Ga", "count": 2, "place_Å": "5.59 4.19 -0.07", "from_the_nearest_atom_with_the_most_spin_Å": 6.04, "neighbours": "4 As at 2.45 to 2.48 Å", "spin_on_each_atom": {"HSE06": 0.013, "DD-PBE0": 0.013, "r²SCAN": 0.013, "PBEsol": 0.012, "PBEsol on the mesh": 0.011}, "spin_in_its_sphere_in_HSE06": {"s": 0.001, "p": 0.01, "d": 0.002}, "isotropic_a_MHz": {"HSE06": 16.6, "DD-PBE0": 15.7, "r²SCAN": 17.2, "PBEsol": 17.0, "PBEsol on the mesh": 18.9}, "axial_b_MHz": {"HSE06": 4.58, "DD-PBE0": 4.37, "r²SCAN": 4.73, "PBEsol": 4.02, "PBEsol on the mesh": 3.5}, "principal_values_in_HSE06_MHz": [25.7, 12.2, 11.8], "axis_of_b_in_HSE06": "-0.59 -0.52 0.62"}], "agreement_between_methods": {"about": "Each is against HSE06. The overlap is 1 − Σ|s − s′|/Σ(|s| + |s′|) over all atoms, and is 1 where their spins are the same. The counts and the mean are over the shells above that have a principal value of 5 MHz or more in HSE06, and the mean is of the changes' sizes, in the principal value whose axis lies nearest to that of HSE06's largest.", "DD-PBE0": {"overlap_of_the_atoms'_spins": 0.93, "shells_with_the_same_sign_of_a": "7 of 7", "same_strongest_shell": true, "mean_change_in_the_largest_principal_value_percent": 13}, "r²SCAN": {"overlap_of_the_atoms'_spins": 0.95, "shells_with_the_same_sign_of_a": "7 of 7", "same_strongest_shell": false, "mean_change_in_the_largest_principal_value_percent": 12}, "PBEsol": {"overlap_of_the_atoms'_spins": 0.85, "shells_with_the_same_sign_of_a": "7 of 7", "same_strongest_shell": true, "mean_change_in_the_largest_principal_value_percent": 21}}, "host_crystal": {"space_group": "F-43m", "primitive_cell_Å": ["2.8340 -2.8341 0.0000", "-2.8340 0.0000 -2.8340", "2.8340 2.8341 0.0000"], "supercell_matrix": [[3, 6, 3], [3, 0, 3], [3, 0, -3]], "nearest_image_Å": 17}, "run_times": ["a rough start in PBEsol or PBEsol+U, an HSE06 relaxation, and the couplings in HSE06 and then in the three other methods, and in PBEsol on a mesh, in VASP (216 atoms): 10,553 s on 32 vCPUs (AMD EPYC).", "a rough start in PBEsol or PBEsol+U and an HSE06 relaxation of the other state, in VASP (216 atoms): 4,088 s on 32 vCPUs (AMD EPYC)."]}